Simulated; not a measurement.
{"formula": "NiRh2", "space_group": "P4/nmm", "property": "orbital make-up of the electronic states", "method": {"name": "r²SCAN, with Löwdin's projections of the states", "program": "our DFT code", "known_error": "In our tests on 61 crystals, our DFT code and VASP agreed within 0.05 eV on a centre and 1 point on a share nine times in ten, but another choice of orbitals often changes a share by 10 to 60% of itself, and typically moves a centre by 0.1 eV, or by 0.3 for an early metal's d and 0.7 for a metal's p."}, "notes": ["Our DFT code projects the states on free atoms' orbitals, made orthogonal by Löwdin's method, and our own script averages over energy, so counts and shares are approximate.", "A shell's centre is the mean energy of the middle 80% of its filled states, over all its element's atoms, and its marks are the means around their 10% and 90% points. Its count includes its share of the bonds, so a formally empty shell has one too.", "Energies are from the Fermi level, and states are counted down to −12 eV. A shell may have gaps between its marks, so its centre is a mean and needn't be a level. Weight in a distant band can pull a mark far out, and the centre too.", "Densities of states are of both spins, and are converged to about 5%, except beside narrow peaks and in dips. Those at the Fermi level are averaged over about 0.1 eV, so beside a steep edge they take in its tail.", "The rest of the states lies in shells that aren't named, such as most elements' outer s, or in no orbital, as between the atoms. Most metals' empty p shells aren't projected on, so their neighbours' counts and shares take in part of that weight.", "The remaining notes are on the crystal's structure and ground state.", "r²SCAN can give a metal moments that are too large, or that the real one lacks, and can choose the wrong order."], "caution": "The crystal's structure or ground state is in some doubt; see the notes after the results.", "values": {"filled_shells": {"Ni 3d": {"electrons_per_atom": 8.7, "centre_eV": -2.28, "lower_mark_eV": -4.2, "upper_mark_eV": -0.7}, "Rh 4d": {"electrons_per_atom": 8.2, "centre_eV": -3.13, "lower_mark_eV": -5.5, "upper_mark_eV": -0.7}}, "states_at_the_fermi_level_per_eV_per_atom": 1.16, "mean_states_per_eV_per_atom_in_ranges_from_the_fermi_level": {"−1.5 to 0 eV": 1.49, "−0.3 to 0 eV": 1.15, "0 to 0.3 eV": 1.37, "0 to 1.5 eV": 0.91}, "shares_at_the_fermi_level_percent": {"Rh 4d": 63, "Ni 3d": 32, "the rest": 5}, "states_at_the_fermi_level_per_eV_per_atom_of_its_element": {"Ni 3d": 1.11, "Rh 4d": 1.1}}, "structure": {"origin_choice": 2, "cell": {"a": 2.657, "c": 10.873}, "sites": [["Ni", "2c", 0.25, 0.25, 0.0737], ["Rh", "2c", 0.25, 0.25, 0.4121], ["Rh", "2c", 0.25, 0.25, 0.7645]], "relaxed_in": "r²SCAN", "starting_structure": "a calculated one from the Alexandria database"}, "ground_state": {"method": "r²SCAN", "program": "our DFT code", "energy_above_hull_meV_per_atom": 34, "magnetic_order": "ferromagnetic", "kind_of_order_is_decided_in_this_method": false}, "notes_on_the_results": {"notes": ["Within 1.5 eV of the Fermi level the density of states, per eV and atom and averaged over about 0.1 eV, is highest (1.95) at −1.45 eV. Within 1.5 eV of the Fermi level it is lowest (0.26) at the upper end of that range.", "The remaining notes are on the crystal's structure and ground state.", "The magnetic order is undecided, since the lowest states are too close to rank with confidence."]}, "run_times": {"this_property": ["Our DFT code, r²SCAN single point with density of states (6 atoms, 676 k-points, 3,750-point k-mesh for the density of states, spin-polarised): 57 s on 16 vCPUs (Intel Xeon)."]}}